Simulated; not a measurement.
{"formula": "CuInO2", "space_group": "R-3m", "property": "refractive index and optical absorption", "method": {"name": "r²SCAN by independent particles, moved to HSE06's gap, without excitons, local fields, phonons or spin–orbit coupling", "program": "dft", "known_error": "In our tests on 54 crystals with direct gaps over 1.2 eV, it missed the refractive index measured below the gap by 3% on average, while Abbe numbers were about a quarter too high, and absorption near the edge was often only half the measured."}, "notes": ["The onsets share the error of HSE06's gap. In our tests on 80 compounds of Cu or Ag, HSE06 missed the measured gap by 0.35 eV on average, and was usually too narrow.", "The remaining notes are on the crystal's structure and ground state.", "r²SCAN binds monovalent Cu in oxides too weakly against divalent Cu and the metal, by about 0.1 eV for each Cu atom in our test against measurement. So it makes Cu₂O unstable against CuO and Cu, though the real one is stable.", "r²SCAN puts Cu's and Ag's filled d levels too high, so such a compound's gap is typically 0.8 to 1.5 eV too narrow, and can close."], "caution": "Some of these results are doubtful; see the notes after them.", "structure": {"cell": {"a": 3.307, "c": 17.317}, "sites": [["Cu", "3a", 0, 0, 0], ["In", "3b", 0, 0, 0.5], ["O", "6c", 0, 0, 0.1056]], "relaxed_in": "r²SCAN", "starting_structure": "a measured one from the Crystallography Open Database"}, "values": {"refractive_index_at_long_wavelengths": 2.07, "electronic_permittivity": 4.29, "refractive_index_at_589_nm": 2.15, "refractive_index_at_589_nm_by_polarisation": {"across c": 2.21, "along c": 2.01}, "birefringence_at_long_wavelengths": 0.157, "birefringence_at_589_nm": 0.195, "abbe_number": null, "onset_of_direct_absorption_at_1_per_μm_eV": 3.08, "onset_above_band_gap_eV": 1.4, "onset_of_direct_absorption_at_10_per_μm_eV": 4.79, "direct_absorption_at_589_nm_per_μm": 0, "efficiency_of_an_ideal_solar_cell_0.5_μm_thick_by_direct_absorption_percent": 2.6}, "ground_state": {"method": "r²SCAN", "program": "dft", "energy_above_hull_meV_per_atom": 21, "magnetic_order": "none"}, "notes_on_the_results": {"notes": ["Every transition is moved up by 1.45 eV, which makes the least direct gap 2.64 eV, as in HSE06. The band gap in HSE06 is 1.69 eV, and without phonons nothing is absorbed between the two.", "The transition across r²SCAN's least direct gap, at Γ, is forbidden or nearly so: its Kane energy 2|p|²/m is under 0.01 eV. The first transition at that point whose mean Kane energy is 1 eV or more lies 2.78 eV higher.", "Direct absorption that is under 1 per μm, but can still matter in a thick piece, begins at the least direct gap of 2.64 eV.", "Some polarisation reaches 1 per μm at 3.03 eV, and at 3.35 eV all of them do, a spread of 0.31 eV. By axis, it is first reached at 3.03 eV across c and 3.35 eV along c.", "Up to 10 eV, the mean ε₂, smoothed, has peaks of 8.7 at 5.6 eV and 3.6 at 7.0 eV.", "The mean index rises by 0.0638 from 656 to 486 nm, for an Abbe number of 18.0, which doesn't count, since the crystal absorbs at or near those wavelengths.", "Sunlight (AM1.5G) offers 22.8 mA/cm² above the band gap of 1.69 eV, of which a film 500 nm thick on a mirror, with no reflection at its front, absorbs 2.1. With only the radiative loss of a perfect absorber with that gap, a film's efficiency would be 2.6%. That counts only direct absorption. With so indirect a gap a real film also absorbs with a phonon's help, as silicon does, and could be far more efficient. That is as uncertain as the absorption near the edge.", "The shift exceeds the gap that it corrects, so the strength of the absorption near the edge is uncertain."]}, "run_times": {"this_property": ["HSE06 single point with band energies (4 atoms, 256 k-points, bands at 2 k-points): 22 s on 16 vCPUs (Intel Xeon).", "r²SCAN single point with independent-particle optics, 2 runs (4 atoms, 578 k-points): 9 s (1 k-point for the optics, 6 empty bands) and 3.6 min (13 empty bands) on 4 vCPUs.", "Together these used 21 vCPU-minutes."]}}